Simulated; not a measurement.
{"formula": "Ca2LaRuO6", "space_group": "P-1", "property": "magnetic ordering temperature, exchange couplings and magnons", "method": {"name": "r²SCAN fit to collinear orders' energies, with a classical Monte Carlo", "program": "The DFT code and UppASD 6.0.2", "known_error": "On insulators in our tests, it came within a quarter of the measured ordering temperature for 8 of 17, and was mostly too high."}, "notes": ["These values belong to the calculated collinear order, which may well not be the real one, and another order would have others.", "The couplings are from the energies of collinear orders, with the relaxed crystal held. 23 runs were made, in cells of up to 40 atoms. The k-meshes have 16 to 36 points.", "The model leaves out anisotropy, which can hold a collinear order against a small gain.", "The Curie–Weiss temperature is much rougher than an ordering temperature, and can have the wrong sign where couplings compete.", "A coupling's neighbours are the number of such pairs that an atom of its first site has, on average.", "With the same couplings, quantum spins S would have mean-field and Curie–Weiss temperatures (S + 1)/S times as large as these classical ones.", "An element's sites are numbered as they come in the structure.", "The remaining notes are on the crystal's structure and ground state.", "r²SCAN can choose the wrong magnetic order, or give one to a crystal that really has none."], "caution": "The crystal's structure or ground state is in some doubt; see the notes after the results.", "structure": {"cell": {"a": 5.601, "b": 5.851, "c": 8.095, "alpha": 89.43, "beta": 89.76, "gamma": 89.95}, "sites": [["Ca", "1a", 0, 0, 0], ["Ca", "1h", 0.5, 0.5, 0.5], ["Ca", "2i", 0.0166, 0.553, 0.2445], ["La", "2i", 0.4868, 0.0577, 0.2521], ["Ru", "1b", 0, 0, 0.5], ["Ru", "1e", 0.5, 0.5, 0], ["O", "2i", 0.0992, 0.0545, 0.7285], ["O", "2i", 0.176, 0.2754, 0.43], ["O", "2i", 0.2221, 0.3158, 0.058], ["O", "2i", 0.2912, 0.8243, 0.4598], ["O", "2i", 0.3269, 0.7815, 0.0579], ["O", "2i", 0.3863, 0.5389, 0.772]], "relaxed_in": "r²SCAN", "starting_structure": "a calculated one from the Alexandria database"}, "values": {"neel_temperature_K": null, "mean_field_temperature_K": null, "curie_weiss_temperature_K": -87, "model_keeps_the_order": false, "magnon_bandwidth_meV": null, "mean_spins_with_what_they_induce_μB": {"Ru1": 3.0, "Ru2": 3.0}, "chief_couplings": [{"pair": "Ru1–Ru1", "distance_Å": 5.6, "neighbours": 2, "spins": "opposed", "J_meV": -0.62}, {"pair": "Ru1–Ru1", "distance_Å": 5.85, "neighbours": 2, "spins": "opposed", "J_meV": -2.14}, {"pair": "Ru1–Ru1", "distance_Å": 8.1, "neighbours": 2, "spins": "parallel", "J_meV": -0.5}, {"pair": "Ru2–Ru2", "distance_Å": 5.6, "neighbours": 2, "spins": "opposed", "J_meV": -1.5}, {"pair": "Ru2–Ru2", "distance_Å": 5.85, "neighbours": 2, "spins": "opposed", "J_meV": -2.84}, {"pair": "Ru2–Ru2", "distance_Å": 8.1, "neighbours": 2, "spins": "parallel", "J_meV": -0.48}, {"pair": "Ru1–Ru2", "distance_Å": 5.71, "neighbours": 2, "spins": "parallel", "J_meV": -2.31}, {"pair": "Ru1–Ru2", "distance_Å": 5.71, "neighbours": 2, "spins": "opposed", "J_meV": -1.04}, {"pair": "Ru1–Ru2", "distance_Å": 5.74, "neighbours": 2, "spins": "opposed", "J_meV": -2.74}, {"pair": "Ru1–Ru2", "distance_Å": 5.76, "neighbours": 2, "spins": "parallel", "J_meV": -1.15}]}, "ground_state": {"method": "r²SCAN", "program": "dft", "energy_above_hull_meV_per_atom": 0, "magnetic_order": "antiferromagnetic"}, "notes_on_the_results": {"notes": ["They are fitted to E = −Σ J e·e over pairs of unit vectors, so a positive J favours parallel spins. There are 12 couplings, out to 8.1 Å, which take in those of longer bonds. Of the couplings, 2 are too small to tell from none, and taken as none. The fit has no separate term for 2 bonds within that reach, the shortest at 8.10 Å, so their couplings are either missing or taken in by others. The fit misses the energies by 0.05 meV per spin, where those energies span 15 meV per spin.", "All of one atom's couplings add up to: Ru1 +5.15, Ru2 +8.36 meV. In such a sum each counts as positive where it favours this order. In the model, parallel spins lie 15 meV per spin above this order, with the structure held.", "Cooled in UppASD, the model ends in a spiral or canted state, 1.1 meV per spin below this order. That gain is 24.7% of the cooled state's energy. In that state the Ru1–Ru2 pairs at 5.71 Å that are parallel in this order have a mean cosine of −0.77, and the Ru1–Ru2 pairs at 5.76 Å that are parallel in this order have a mean cosine of −1.00.", "In a classical Monte Carlo (UppASD) the cooled state orders at 17 K, against 34 K in mean field. Since that state isn't the collinear order that was calculated, neither of its temperatures is given as a value.", "The remaining notes are on the crystal's structure and ground state.", "Without a U, the gap in r²SCAN of a compound with moments on an open d shell can be several times too narrow.", "The ground state leaves out spin–orbit coupling, which is strong on Ru, and can change or remove the moments, and with them the order and any gap."]}, "run_times": {"this_property": ["r²SCAN single point, 23 runs (spin-polarised): from 10 s (20 atoms, 36 k-points) to 30 s (40 atoms, 3×3×3 k-mesh) on 16 vCPUs (AMD EPYC), summing to 7.7 min.", "UppASD, classical Heisenberg Monte Carlo temperature scan with the model's ground state (4 spins and 28 couplings per cell, supercells of some thousands of spins): 23 s on 16 vCPUs (AMD EPYC).", "Together these used 2.1 vCPU-hours."]}}